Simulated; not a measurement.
{"formula": "RaMn2O4", "space_group": "P2_1/m", "property": "effective masses", "method": {"name": "r²SCAN+U without spin–orbit coupling or phonons, as the bare bands' conductivity masses, averaged over each edge's carriers at 300 K", "program": "The DFT code and BoltzTraP2 26.3.1", "known_error": "We have no test on magnets, whose masses depend strongly on the functional and the U."}, "notes": ["A carrier's mass is the harmonic mean over directions.", "The distance to the next band is the least at one k-point, among the states within 0.1 eV of the edge.", "The masses are averaged over magnetic domains.", "The moments are held in their order, which a real crystal may have lost at 300 K. Another order, even of nearly the same energy, can halve or double a heavy mass.", "Values are capped at 50 mₑ. A heavier mass is only rough, and the interpolation's noise can make it far too light.", "These masses can depend strongly on the U, and with the same U two codes differed by a quarter in one of our tests. Real carriers in such a crystal may hop as small polarons, which are left out.", "The remaining notes are on the crystal's structure and ground state.", "Nearly all the compounds of Ra from which the hull is built are copies of like elements' compounds, so a missing competing phase is likelier than usual.", "In our tests on oxides, the gap in r²SCAN with a U missed measured ones by 0.5 eV on average, and was about as often too wide as too narrow.", "r²SCAN+U can choose the wrong magnetic order, or give one to a crystal that really has none."], "caution": "Some of these results are doubtful; see the notes after them.", "structure": {"cell": {"a": 5.701, "b": 4.722, "c": 7.693, "beta": 100.63}, "sites": [["Ra", "2e", 0.2257, 0.25, 0.4058], ["Mn", "2e", 0.3492, 0.25, 0.8874], ["Mn", "2e", 0.8463, 0.25, 0.8985], ["O", "2e", 0.0462, 0.25, 0.7175], ["O", "2e", 0.1429, 0.25, 0.0605], ["O", "2e", 0.5617, 0.25, 0.7165], ["O", "2e", 0.6375, 0.25, 0.0642]], "relaxed_in": "r²SCAN+U (U = 1.7 eV on Mn)", "starting_structure": "a guess, made by putting other elements into another crystal's structure, with its cell estimated from like compounds, by learned potentials and a fit to DFT's volumes"}, "values": {"electron_mass_mₑ": 2.4, "electron_masses_by_direction_mₑ": {"along a": 0.81, "along b": "over 50", "normal to the ab plane": "over 50"}, "electron_density_of_states_mass_mₑ": 9.1, "effective_density_of_conduction_states_at_300_K_per_cm3": 6.9e+20, "distance_to_the_next_conduction_band_of_its_spin_eV": 0.0, "hole_mass_mₑ": 1.1, "hole_masses_by_direction_mₑ": {"along b": 0.46, "along a": 2.1, "normal to the ab plane": "over 50"}, "hole_density_of_states_mass_mₑ": 2.7, "effective_density_of_valence_states_at_300_K_per_cm3": 1.1e+20, "distance_to_the_next_valence_band_of_its_spin_eV": 0.28}, "ground_state": {"method": "r²SCAN+U", "program": "dft", "energy_above_hull_meV_per_atom": 22, "magnetic_order": "antiferromagnetic"}, "notes_on_the_results": {"notes": ["Electrons: 0.81 mₑ along a, 110 along b and 240 normal to the ab plane, with a harmonic mean of 2.41. Their density-of-states mass, with all bands and valleys, is 9.07 mₑ. At the edge's own wavevector, the next band of its spin lies 0.02 eV higher. Among the states within 0.1 eV of the edge, that vertical distance falls to zero.", "Holes: 0.46 mₑ along b, 2.14 along a and 190 normal to the ab plane, with a harmonic mean of 1.14. Their density-of-states mass, with all bands and valleys, is 2.71 mₑ. At the edge's own wavevector, the next band of its spin lies 0.39 eV lower. Among the states within 0.1 eV of the edge, that vertical distance falls to about 0.28 eV.", "The gap of these bands, 1.79 eV, is well under HSE06's, 3.16, but HSE06 can overstate the gaps of such compounds, so either may be the nearer.", "The magnetic cell is twice as large as the crystal's primitive cell. That folds the bands, so the next band can be the same one, brought from another wavevector."]}, "run_times": {"this_property": ["r²SCAN+U single point with band energies, 5 runs (28 atoms, 96 k-points, spin-polarised): from 1.9 min (bands at 74 k-points) to 5.0 min (bands at 297 k-points) on 16 vCPUs, summing to 19 min.", "BoltzTraP2, band interpolation and Boltzmann transport (28 atoms, 14 bands, 600 irreducible k-points): 8 s on 4 vCPUs (AMD EPYC).", "Together these used 5.0 vCPU-hours."]}}